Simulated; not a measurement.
{"formula": "MnPd9Bi2", "space_group": "P4/mmm", "property": "altermagnetism and spin splitting", "method": {"name": "r²SCAN", "program": "dft", "known_error": "Its classing of a given order agreed with a second analysis for all 137 antiferromagnets in our tests, so it is as sure as the calculated order and structure."}, "notes": ["These values belong to the calculated collinear order, which may well not be the real one, and another order would have others.", "In the calculated order, spins are parallel out to 11.42 Å, and opposed in 1/3 of the Mn–Mn pairs at 12.11 Å and in half at 12.76 Å. The real crystal's pattern can be another.", "The values leave out spin–orbit coupling.", "The remaining notes are on the crystal's structure and ground state.", "r²SCAN can give a metal moments that are too large, or that the real one lacks, and can choose the wrong order."], "caution": "The crystal's structure or ground state is in some doubt; see the notes after the results.", "values": {"is_altermagnet": false, "largest_spin_moment_within_a_sphere_μB": 4.27}, "structure": {"cell": {"a": 4.036, "c": 12.106}, "sites": [["Mn", "1a", 0, 0, 0], ["Pd", "1c", 0.5, 0.5, 0], ["Pd", "2e", 0, 0.5, 0.5], ["Pd", "2h", 0.5, 0.5, 0.3334], ["Pd", "4i", 0, 0.5, 0.1562], ["Bi", "2g", 0, 0, 0.3216]], "relaxed_in": "r²SCAN", "starting_structure": "a calculated one from the Alexandria database"}, "ground_state": {"method": "r²SCAN", "program": "dft", "energy_above_hull_meV_per_atom": 0, "magnetic_order": "antiferromagnetic", "kind_of_order_is_decided_in_this_method": false}, "notes_on_the_results": {"notes": ["It isn't an altermagnet, since a translation takes one spin's atoms to the other's, which makes the two spins' bands the same at every k-point. None of the orders that were searched is one.", "The remaining notes are on the crystal's structure and ground state.", "The magnetic order is undecided, since the lowest states are too close to rank with confidence."]}}